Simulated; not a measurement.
{"formula": "CaBi2MnO6", "space_group": "R3", "property": "relaxed structure and formation energy", "method": {"name": "r²SCAN+U (U = 1.7 eV on Mn)", "program": "dft", "known_error": "On oxides and halides with a U in our tests, it missed measured formation enthalpies by 0.03 eV per atom and volumes by 1% on average. Its competing phases and elements may have used one too. Put on one zero, their energies agreed within 0.13 meV per atom in nine of ten, but about one magnetic run in fifty ended in another state."}, "notes": ["A learned potential took the relaxation's first steps, and DFT finished it. No distortion of lower symmetry was looked for, except any that an order of spins or orbitals brings, so the crystal may be unstable against one.", "The values with spin–orbit coupling rest on a further run, with no atom moved and the spins started along c. All the others leave it out. In our tests on four compounds of Pb, formation energies lay 0.12 eV per atom below measured enthalpies on average without the coupling, and 0.03 below with it.", "The hull is built from a list of measured and predicted phases of these elements, in the same method. Most of those were relaxed by a learned potential and then loosely by DFT, which in a few left the potential's cell as it was.", "The energies of the metals with a U, and of O₂, F₂ and Cl₂, each have a shift that is fitted to measured formation enthalpies.", "A label such as Bi1 counts that element's sites, in the structure's order.", "The formation energy is relative to fcc Ca, rhombohedral Bi, Mn's fitted energy and O₂'s fitted energy.", "Our list of phases has no other structure of this formula, so none was compared.", "Its gap is called direct or indirect in the zone of the magnetic cell, which is twice as large as the crystal's primitive cell and folds its bands.", "In our tests on oxides, the gap in r²SCAN with a U missed measured ones by 0.5 eV on average, and was about as often too wide as too narrow.", "With spin–orbit coupling a gap in r²SCAN+U is usually too narrow, so it needn't be nearer the real one than the gap without.", "r²SCAN+U can choose the wrong magnetic order, or give one to a crystal that really has none."], "values": {"formation_energy_eV_per_atom": -1.9, "energy_above_hull_meV_per_atom": 68, "band_gap_eV": 1.98, "gap_is_direct": false, "least_direct_gap_eV": 2.09, "density_g_per_cm3": 7.54, "volume_Å3_per_atom": 13.42, "magnetic_order": "antiferromagnetic", "kind_of_order_is_decided_in_this_method": true, "net_moment_μB_per_formula_unit": 0.0, "formation_energy_with_spin_orbit_eV_per_atom": -1.808, "band_gap_with_spin_orbit_eV": 1.87, "dimensions_of_bonding": 3, "is_polar": true, "nearest_neighbours_Å": {"Mn–O": 1.91, "Ca–O": 2.21, "Bi–O": 2.3}, "neighbours": {"Ca": "6 O (3 at 2.21 and 3 at 2.36 Å) [CaO₆ octahedron, angles 80 to 103°]", "Bi1": "6 O (3 at 2.35 and 3 at 2.44 Å)", "Bi2": "6 O (3 at 2.30 and 3 at 2.52 Å)", "Mn": "6 O (3 at 1.91 and 3 at 1.93 Å) [MnO₆ octahedron, angles 83 to 97°]", "O1": "1 Mn at 1.91 Å, 1 Ca at 2.21 Å and 2 Bi at 2.30 and 2.44 Å", "O2": "1 Mn at 1.93 Å, 2 Bi at 2.35 and 2.52 Å and 1 Ca at 2.36 Å"}, "shortest_distances_of_other_pairs_Å": {"Bi–Mn": 3.0, "Ca–Bi": 3.14, "Ca–Mn": 3.96}, "lowest_mixture_of_other_formulas": [{"formula": "Ca2Mn3O8", "space_group": "C2/m", "share_of_atoms": 0.433, "formation_energy_eV_per_atom": -2.432, "structure_is_from": "the Materials Project"}, {"formula": "Bi2O3", "space_group": "P2_1/c", "share_of_atoms": 0.333, "formation_energy_eV_per_atom": -1.373, "structure_is_from": "the Materials Project"}, {"formula": "CaBi2O4", "space_group": "C2/c", "share_of_atoms": 0.233, "formation_energy_eV_per_atom": -1.959, "structure_is_from": "the Materials Project"}], "energy_above_that_mixture_meV_per_atom": 68}, "structure": {"cell": {"a": 5.716, "c": 14.227}, "sites": [["Ca", "3a", 0, 0, 0], ["Bi", "3a", 0, 0, 0.2208], ["Bi", "3a", 0, 0, 0.7238], ["Mn", "3a", 0, 0, 0.5131], ["O", "9b", 0.0482, 0.77, 0.5992], ["O", "9b", 0.0914, 0.3421, 0.1113]], "relaxed_in": "r²SCAN+U (U = 1.7 eV on Mn)", "before_relaxation": {"source": "a calculated one from the Alexandria database", "space_group": "R3", "cell": {"a": 5.769, "c": 14.515}, "sites": [["Ca", "3a", 0, 0, 0], ["Bi", "3a", 0, 0, 0.2199], ["Bi", "3a", 0, 0, 0.7238], ["Mn", "3a", 0, 0, 0.5133], ["O", "9b", 0.0413, 0.7624, 0.5994], ["O", "9b", 0.0828, 0.3417, 0.1111]]}}, "notes_on_the_results": {"notes": ["Through its 6 O, Ca shares a face with 1 Bi, edges with 3 Bi, and corners with 3 Bi and 6 Mn. Through its 6 O, Bi1 shares a face with 1 Ca, edges with 3 Mn, and corners with 3 Ca and 6 Bi (Bi–O–Bi 112 to 119°). Through its 6 O, Bi2 shares a face with 1 Mn, edges with 3 Ca, and corners with 6 Bi (Bi–O–Bi 112 to 119°) and 3 Mn. Through its 6 O, Mn shares a face with 1 Bi, edges with 3 Bi, and corners with 6 Ca and 3 Bi.", "Occupations of the d shells' natural orbitals, out of 1 for each spin, with U = 1.7 eV on Mn: Mn, majority 0.99 × 3, 0.49, 0.48 and minority 0.32 × 2, 0.13, 0.12 × 2."]}, "run_times": {"relaxation_and_ground_state": ["The learned potential PET-OMat, first guess at the structure, which DFT may not use (10 atoms): 9 s on 4 vCPUs (Intel Xeon).", "r²SCAN+U single point, 3 runs (spin-polarised): from 12 s (10 atoms, 4×4×4 k-mesh, light settings) to 15 s (10 atoms, 4×4×4 k-mesh) on 4 vCPUs (AMD EPYC), summing to 40 s.", "r²SCAN+U single point, 5 runs (spin-polarised): from 9 s (20 atoms, 32 k-points, light settings) to 52 s (20 atoms, 162 k-points) on 16 vCPUs (AMD EPYC), summing to 1.7 min.", "r²SCAN+U relaxation (10 atoms, 4×4×4 k-mesh, spin-polarised, 9 steps): 23 s on 4 vCPUs (AMD EPYC).", "r²SCAN+U single point (10 atoms, 4×4×4 k-mesh, light settings): 7 s on 4 vCPUs (AMD EPYC).", "r²SCAN+U single point with band energies, 3 runs (20 atoms, spin-polarised): from 13 s (24 k-points, bands at 13 k-points) to 2.0 min (162 k-points, bands at 131 k-points) on 16 vCPUs (AMD EPYC), summing to 3.2 min.", "r²SCAN+U+SOC single point with band energies, 2 runs (20 atoms, 24 k-points): 2.8 min (bands at 13 k-points) and 42 min (with a search for the band edges over many further k-points) on 16 vCPUs (AMD EPYC).", "Together these used 13 vCPU-hours."]}}